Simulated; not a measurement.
{"formula": "RhPt12In3", "space_group": "P4/mmm", "property": "magnetic moments under pressure", "method": {"name": "r²SCAN, from cells of slightly less and more volume with the shape and atoms relaxed, at 0 K", "program": "dft", "known_error": "In our tests of r²SCAN on three strongly magnetic metals, the net moment's fall with pressure was within 12% of the measured one in two of them, but three times too small in YFe₂, and in 29 crystals whose d ln m/d ln V was 1 or more, another meta-GGA found no magnetic order in half, and typically differed by a factor of two in the rest."}, "notes": ["The values leave out spin–orbit coupling.", "The remaining notes are on the crystal's structure and ground state.", "The magnetic orders were compared without spin–orbit coupling, which is strong on Rh, and can change which is lowest.", "r²SCAN can give a metal moments that are too large, or that the real one lacks, and can choose the wrong order."], "caution": "The crystal's structure or ground state is in some doubt; see the notes after the results.", "structure": {"cell": {"a": 3.997, "c": 15.909}, "sites": [["Rh", "1a", 0, 0, 0], ["Pt", "1c", 0.5, 0.5, 0], ["Pt", "1d", 0.5, 0.5, 0.5], ["Pt", "2h", 0.5, 0.5, 0.246], ["Pt", "4i", 0, 0.5, 0.1198], ["Pt", "4i", 0, 0.5, 0.3733], ["In", "1b", 0, 0, 0.5], ["In", "2g", 0, 0, 0.2478]], "relaxed_in": "r²SCAN", "starting_structure": "a calculated one from the Alexandria database"}, "values": {"log_moment_slope_with_log_volume": 2.33, "hydrostatic_bulk_modulus_GPa": 228}, "ground_state": {"method": "r²SCAN", "program": "dft", "energy_above_hull_meV_per_atom": 10, "magnetic_order": "ferromagnetic", "kind_of_order_is_decided_in_this_method": false}, "notes_on_the_results": {"notes": ["With 2% less and more volume (steps of 0.02 in ln V), and the shape and atoms relaxed, in the same magnetic order, the pressure changes by +4.80 and −4.31 GPa, which is a bulk modulus of 228 GPa. Each 1% of volume changes a by 0.33% and c by 0.33%.", "The integral of the spin density's size, which is 0.18 μB per atom, changes by −4.68% when squeezed and by +4.63% when stretched, so d ln m/d ln V is 2.33. The net moment changes by −0.105 and +0.103 μB per formula unit.", "The remaining notes are on the crystal's structure and ground state.", "The magnetic order is undecided, since the lowest states are too close to rank with confidence."]}, "run_times": {"this_property": ["r²SCAN relaxation in a fixed cell, 7 runs (16 atoms, 324 k-points, spin-polarised): from 17 s (1 step) to 61 s (3 steps) on 16 vCPUs (Intel Xeon), summing to 4.2 min."]}}